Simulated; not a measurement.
{"material": "amorphous HfAl₂O₅", "defect": "C in place of Al", "method": "These results are calculated by density functional theory, in the hybrid HSE06 unless a key names another functional. The film is modelled by 6 periodic cells, with no surface, which were chosen from 8 for a low energy and a wide gap. First the learned potential PET-MAD-S 1.6 quenched them from the melt at about 70 K/ps, with springs to keep hot anions from pairing. r²SCAN then aged each by keeping whichever of over 100 local disturbances lowered it, and r²SCAN+rVV10 relaxed it to zero stress. Plain r²SCAN then relaxed its atoms once more. Each site is a random Al atom of a cell. The film only relaxes about the defect, and isn't melted or annealed with it, so an impurity that was there during growth may be bonded otherwise. Our plane-wave PAW DFT code relaxed each charge at fixed volume and spin, first in r²SCAN (500 eV) from distorted starts and from the neighbouring charges' structures, and then in HSE06 (450 eV) from the best of those, at the k-point (¼, ¼, ¼), with Γ too for the band edges. Spin–orbit coupling and zero-point motion are left out. Charged cells have Kumagai and Oba's correction, and vertical levels that of Gake et al., both in our own code, with the film's dielectric constants from perturbation theory in r²SCAN, at Γ in one to three of its cells.", "known_error": "In our tests, mostly on vacancies, H and main-group guests in oxides and nitrides, a site's thermodynamic level in HSE06 moved by 0.05 eV in VASP at the same structures (root mean square), by 0.2 in a cell four times as large, and by 0.2 with 60% more starts, which moved a mean of six sites by 0.1. Most hardly moved, and a few by 1 eV or more. Those starts moved HSE06's vertical levels by 0.4 eV, and formation energies in both HSE06 and r²SCAN by 0.2, apart from two sites in Si₃N₄. Where we compared them, HSE06's gaps of such cells lay from about 1.5 eV under measured ones (SiO₂ and AlN) to about 1 over (Nb₂O₅), so whether a level near an edge is in a real film's gap isn't settled.", "check_against_measurements": "In HSE06, eleven vertical levels in amorphous oxides were 0.9 eV from measured absorption, photoemission and detrapping energies (root mean square), which misses our bar of 0.6, though an absorption also has the attraction that these leave out. The error in a change was 1.2 eV, against 2.1 for predicting none. HSE06's thermodynamic levels in two silicate glasses failed against redox potentials in melts: under 80% of pairs were in order, and changes were worse than predicting none. A melt compensates each charge and these cells don't, and the errors follow the defect's charge, by about 1 eV for each unit.", "definitions": "A level is the Fermi level at which two relaxed charges are equal in energy, whatever barrier lies between them. A vertical level keeps the atoms of its first charge, and has no attraction between electron and hole. Each method's edges are its own highest filled and lowest empty levels of the same cell with nothing added. They can be tail states, and they and the film's own traps can lie on the miscoordinated atoms that a fast quench leaves. U is the level at which a charge gains an electron less that at which it loses one. It is given only at sites where every carrier is on or beside the defect, and the spin on the C changes in both steps with no bond between anions made or broken, so its mean needn't be the difference of the mean levels. A carrier counts as spread if under about half of it lies in a sphere of 15 atoms' volume. So small a cell can't hold a shallow, hydrogen-like state. A state with no unpaired electron is spin-restricted. Each method has its own state of each charge, which is the lowest that it found, except that one with a spread carrier has to be 0.7 eV lower to count, and one with a carrier trapped elsewhere 0.5 eV. Charges that weren't tried can be lower, as the film itself can trap further carriers. A bond is any contact within 0.45 Å of the covalent radii's sum that no third atom bridges at over 80°. Formation energies have the Fermi level at the method's own valence edge, and exchange atoms with graphite and fcc Al. They leave out what the glass itself gained, where undoing the defect shows a gain. If the C held all the change, its formal valence would be the charge plus 3. An atom's spin or share is that in its Voronoi cell.", "charges_tried": ["+1", "0", "−1"], "site": "4 of 6", "place_angstrom": [2.04, 9.38, 3.43], "bonds_of_the_Al_that_was_there_in_r2scan": "O at 1.74, O at 1.75, O at 1.77, O at 1.82 Å", "the_host_cells_atoms_by_number_of_bonds_in_r2scan": {"Al": {"4": 11, "5": 14, "6": 3}, "Hf": {"5": 1, "6": 5, "7": 7, "8": 1}, "O": {"3": 56, "4": 14}}, "structure_before_relaxing_made_from_the_r2scan_host": {"lattice_angstrom": [[10.934, -0.14, -0.253], [-0.141, 10.723, 0.307], [-0.256, 0.307, 10.741]], "positions_angstrom": {"Al1": [0.9, 2.64, 5.91], "Al2": [6.84, 1.38, 4.79], "Al3": [3.0, 7.56, 7.32], "Al4": [10.13, 5.94, 3.9], "Al5": [8.46, 6.09, 8.1], "Al6": [3.9, 10.09, 0.85], "Al7": [1.89, 6.0, 2.63], "Al8": [7.35, 5.9, 5.12], "Al9": [3.39, 3.3, 1.44], "Al10": [8.33, 7.01, 1.86], "Al11": [5.08, 3.22, 9.23], "Al12": [4.95, 5.26, 10.71], "Al13": [5.94, 6.22, 2.27], "Al14": [8.97, 0.22, 1.01], "Al15": [9.82, 8.04, 5.86], "Al16": [10.55, 1.04, 7.69], "Al17": [1.89, 9.73, 9.58], "Al18": [10.2, 8.96, 8.16], "Al19": [4.28, 7.53, 0.59], "Al20": [4.8, 0.83, 2.6], "Al21": [3.01, 4.69, 5.43], "Al22": [5.06, 3.91, 3.64], "Al23": [5.84, 6.25, 7.98], "Al24": [6.7, 0.94, -0.03], "Al25": [0.56, 5.75, 6.93], "Al26": [4.24, 2.04, 6.36], "Al27": [8.37, 3.32, 3.87], "Hf28": [4.0, 7.22, 4.4], "Hf29": [5.2, 9.39, 6.72], "Hf30": [0.33, 3.38, 2.32], "Hf31": [2.12, 2.41, 9.11], "Hf32": [7.44, 0.82, 7.65], "Hf33": [1.56, 6.05, 10.22], "Hf34": [10.25, 0.5, 3.95], "Hf35": [8.27, 3.82, 0.59], "Hf36": [10.69, 8.16, 0.79], "Hf37": [6.69, 8.68, 10.14], "Hf38": [0.94, 0.61, 0.81], "Hf39": [10.09, 3.58, 8.93], "Hf40": [7.44, 9.19, 4.22], "Hf41": [1.86, 10.45, 6.56], "O42": [3.47, 10.21, 2.67], "O43": [1.66, 6.58, 8.1], "O44": [9.22, 10.41, 8.23], "O45": [0.13, 1.85, 9.86], "O46": [1.21, 11.11, 8.51], "O47": [4.93, 4.64, 1.82], "O48": [6.63, 3.05, 3.89], "O49": [6.11, 0.31, 3.58], "O50": [8.25, 7.4, 5.01], "O51": [1.39, 4.44, 6.02], "O52": [7.1, 5.65, 6.84], "O53": [1.16, 10.37, 4.58], "O54": [1.91, 2.19, 1.54], "O55": [6.97, 10.4, 6.09], "O56": [7.01, 7.81, 2.64], "O57": [2.44, 1.8, 5.98], "O58": [3.19, 5.27, 3.77], "O59": [5.22, 0.73, 0.87], "O60": [6.11, 3.84, 10.69], "O61": [9.22, 3.45, 2.39], "O62": [10.06, 10.07, 0.39], "O63": [6.19, 1.78, 9.06], "O64": [8.75, 7.68, 0.3], "O65": [9.27, 7.61, 7.56], "O66": [0.29, 8.8, 9.83], "O67": [1.02, 6.71, 1.07], "O68": [3.43, 6.35, 10.47], "O69": [-0.01, 1.0, 6.14], "O70": [8.74, 4.92, 4.53], "O71": [2.76, 9.15, 8.17], "O72": [6.19, 1.91, 6.39], "O73": [0.29, 9.06, 6.97], "O74": [4.41, 7.23, 2.35], "O75": [7.53, 10.19, 0.2], "O76": [0.53, 2.8, 7.7], "O77": [6.3, 9.81, 8.47], "O78": [2.5, 0.6, 10.35], "O79": [4.18, 0.24, 6.24], "O80": [8.42, 4.79, 9.39], "O81": [3.49, 6.19, 6.14], "O82": [5.21, 9.02, 0.2], "O83": [3.61, 3.36, 10.44], "O84": [7.11, 7.07, 8.9], "O85": [5.04, 4.98, 8.83], "O86": [10.49, 1.15, 1.88], "O87": [10.36, 3.62, 0.23], "O88": [-0.1, 6.77, 5.61], "O89": [3.15, 8.67, 5.77], "O90": [0.32, 2.59, 4.22], "O91": [8.98, 2.14, 7.96], "O92": [8.61, 1.71, 4.59], "O93": [10.08, 5.15, 7.61], "O94": [7.62, 5.42, 1.79], "O95": [0.99, 9.52, 2.05], "O96": [8.11, 1.76, 0.65], "O97": [5.64, 8.34, 5.02], "O98": [4.2, 2.47, 2.83], "O99": [4.32, 3.54, 5.32], "O100": [2.15, 4.62, 1.44], "O101": [9.31, 9.54, 5.07], "O102": [4.77, 7.62, 7.74], "O103": [9.88, 7.18, 2.62], "O104": [5.92, 6.62, 0.36], "O105": [5.86, 5.68, 4.08], "O106": [2.15, 7.62, 3.52], "O107": [1.23, 4.25, 9.55], "O108": [3.85, 2.57, 8.04], "O109": [8.52, 10.3, 2.91], "O110": [0.46, 5.19, 3.32], "O111": [2.63, 8.92, 11.02], "C112": [2.04, 9.38, 3.43]}}, "gap_in_hse06_ev": 5.54, "gap_in_r2scan_ev": 4.41, "levels": [{"charges": "+1/0", "above_valence_edge_in_hse06_ev": 4.72, "below_conduction_edge_in_hse06_ev": 0.82, "above_valence_edge_in_r2scan_ev": 3.74}, {"charges": "0/−1", "above_valence_edge_in_hse06_ev": 2.94, "below_conduction_edge_in_hse06_ev": 2.6, "above_valence_edge_in_r2scan_ev": 2.08}, {"charges": "+1/−1", "above_valence_edge_in_hse06_ev": 3.83, "below_conduction_edge_in_hse06_ev": 1.71, "above_valence_edge_in_r2scan_ev": 2.91}], "vertical_levels": [{"from_charge": "0", "to_charge": "+1", "above_valence_edge_in_hse06_ev": 2.3, "below_conduction_edge_in_hse06_ev": 3.23}, {"from_charge": "−1", "to_charge": "0", "above_valence_edge_in_hse06_ev": 0.01, "below_conduction_edge_in_hse06_ev": 5.52}], "u_by_charge_in_hse06_ev": {"0": -1.78}, "states_in_hse06": [{"charge": "+1", "unpaired_electrons": 0, "lowest_of_the_charges_tried_at_fermi_levels": "below 3.83 eV", "formation_energy_in_r2scan_ev": 3.72, "correction_included_in_hse06_ev": 0.06, "bonds_of_the_added_C": "O at 1.26, O at 1.27, O at 1.29 Å", "unpaired_electrons_tried_in_either_method": [0], "starts": {"HSE06": 1, "r²SCAN": 7}, "largest_force_ev_per_angstrom": 0.035, "relaxed_positions_of_atoms_that_moved_over_0.15_angstrom": {"Al6": [4.01, 10.23, 0.68], "Al14": [9.22, 0.24, 0.92], "Al16": [10.51, 0.92, 7.53], "Al20": [4.8, 0.9, 2.46], "Al24": [6.91, 0.92, -0.1], "Hf28": [3.94, 7.38, 4.46], "Hf34": [10.1, 0.6, 3.91], "Hf38": [1.42, 0.56, 1.08], "Hf41": [1.93, 10.34, 6.66], "O42": [3.25, 10.65, 2.27], "O45": [0.43, 2.03, 10.24], "O46": [1.02, 10.95, 8.54], "O53": [1.37, 10.02, 4.54], "O54": [2.0, 2.26, 1.83], "O58": [3.0, 5.54, 3.83], "O59": [5.44, 0.74, 0.8], "O62": [10.45, 10.06, 0.45], "O66": [0.29, 8.55, 9.82], "O67": [1.14, 6.81, 1.18], "O69": [0.06, 0.9, 6.03], "O74": [4.33, 7.36, 2.4], "O75": [7.74, 10.16, 0.12], "O78": [2.63, 0.67, 10.16], "O79": [4.21, 0.22, 6.41], "O86": [10.65, 1.09, 1.9], "O87": [10.39, 3.85, 0.25], "O89": [3.24, 8.67, 5.94], "O91": [9.07, 2.01, 8.02], "O95": [0.81, 9.4, 2.55], "O96": [8.36, 1.77, 0.43], "O98": [4.32, 2.54, 2.76], "O101": [9.37, 9.51, 4.91], "O106": [1.98, 7.98, 3.74], "O109": [8.48, 10.42, 2.82], "O111": [2.56, 9.06, 11.11], "C112": [1.42, 9.12, 3.65]}}, {"charge": "0", "unpaired_electrons": 1, "carriers": "on or beside the defect", "formation_energy_in_r2scan_ev": 7.46, "bonds_of_the_added_C": "O at 1.35, O at 1.35, O at 1.36 Å", "atoms_with_most_spin": [{"atom": "C112", "spin": 0.61}, {"atom": "O53", "spin": 0.11, "from_the_added_atom_angstrom": 1.3, "bonds": "C at 1.35, Hf at 2.15, Hf at 2.57 Å"}], "unpaired_electrons_tried_in_either_method": [1], "starts": {"HSE06": 1, "r²SCAN": 11}, "largest_force_ev_per_angstrom": 0.031, "relaxed_positions_of_atoms_that_moved_over_0.15_angstrom": {"Al6": [4.01, 10.22, 0.69], "Al14": [9.24, 0.24, 0.91], "Al16": [10.52, 0.92, 7.55], "Al20": [4.81, 0.91, 2.46], "Al24": [6.91, 0.93, -0.1], "Hf28": [3.86, 7.42, 4.43], "Hf38": [1.43, 0.53, 1.14], "O42": [3.27, 10.65, 2.27], "O45": [0.43, 2.05, 10.25], "O46": [1.04, 10.99, 8.54], "O53": [1.28, 10.04, 4.57], "O54": [2.01, 2.27, 1.83], "O58": [3.04, 5.52, 3.82], "O59": [5.44, 0.75, 0.79], "O62": [10.45, 10.09, 0.4], "O66": [0.29, 8.58, 9.82], "O67": [1.11, 6.81, 1.17], "O75": [7.74, 10.17, 0.1], "O78": [2.62, 0.67, 10.18], "O86": [10.65, 1.1, 1.9], "O87": [10.39, 3.86, 0.26], "O89": [3.21, 8.69, 5.93], "O91": [9.07, 2.02, 8.03], "O95": [0.75, 9.39, 2.53], "O96": [8.36, 1.78, 0.45], "O98": [4.33, 2.55, 2.77], "O106": [1.96, 7.9, 3.72], "O111": [2.58, 9.05, 11.09], "C112": [1.12, 8.97, 3.77]}}, {"charge": "−1", "unpaired_electrons": 0, "carriers": "on or beside the defect", "lowest_of_the_charges_tried_at_fermi_levels": "above 3.83 eV", "formation_energy_in_r2scan_ev": 9.53, "correction_included_in_hse06_ev": 0.15, "bonds_of_the_added_C": "O at 1.27, O at 1.30, Hf at 2.30 Å", "unpaired_electrons_tried_in_either_method": [0, 2], "starts": {"HSE06": 1, "r²SCAN": 25}, "largest_force_ev_per_angstrom": 0.029, "relaxed_positions_of_atoms_that_moved_over_0.15_angstrom": {"Al3": [2.91, 7.6, 7.1], "Al7": [2.01, 5.66, 2.68], "Al21": [3.01, 4.87, 5.33], "Hf28": [3.42, 8.24, 3.9], "Hf33": [1.6, 5.95, 10.06], "Hf34": [10.08, 0.6, 3.96], "Hf36": [11.05, 7.96, 1.01], "O42": [3.8, 10.06, 2.68], "O43": [1.71, 6.52, 7.97], "O50": [8.09, 7.5, 5.17], "O58": [3.18, 4.76, 3.61], "O62": [10.19, 9.86, 0.73], "O66": [0.33, 9.07, 9.93], "O67": [0.4, 6.44, 0.28], "O79": [4.22, 0.31, 6.5], "O81": [3.0, 6.61, 5.52], "O87": [10.3, 3.45, 0.2], "O89": [3.07, 8.98, 5.84], "O95": [1.06, 9.74, 2.53], "O97": [5.39, 8.64, 4.81], "O99": [4.35, 3.72, 5.5], "O100": [2.08, 4.62, 1.27], "O102": [4.71, 7.45, 7.41], "O106": [1.8, 7.36, 2.68], "C112": [1.61, 9.64, 3.7]}}]}